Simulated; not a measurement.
{"formula": "CuOsBr6", "space_group": "C2/m", "property": "altermagnetism and spin splitting", "method": {"name": "r²SCAN+U+rVV10 (U = 3 eV on Cu)", "program": "dft", "known_error": "Its classing of a given order agreed with a second analysis for all 137 antiferromagnets in our tests, so it is as sure as the calculated order and structure."}, "notes": ["These values belong to the calculated collinear order, which may well not be the real one, and another order would have others.", "In the calculated order, spins are opposed in half of the Cu–Os pairs at 3.61 Å. The real crystal's pattern can be another.", "The values leave out spin–orbit coupling.", "The remaining notes are on the crystal's structure and ground state.", "The magnetic orders were compared without spin–orbit coupling, which is strong on Os, and can change which is lowest.", "r²SCAN+U+rVV10 can choose the wrong magnetic order, or give one to a crystal that really has none."], "caution": "The crystal's structure or ground state is in some doubt; see the notes after the results.", "values": {"is_altermagnet": false, "largest_spin_moment_within_a_sphere_μB": 1.13}, "structure": {"cell": {"a": 6.59, "b": 10.792, "c": 7.227, "beta": 123}, "sites": [["Cu", "2a", 0, 0, 0], ["Os", "2c", 0, 0, 0.5], ["Br", "4i", 0.4386, 0, 0.7189], ["Br", "8j", 0.0028, 0.1557, 0.2432]], "relaxed_in": "r²SCAN+U+rVV10 (U = 3 eV on Cu)", "starting_structure": "a calculated one from the Alexandria database"}, "ground_state": {"method": "r²SCAN+U+rVV10", "program": "dft", "energy_above_hull_meV_per_atom": 19, "magnetic_order": "antiferromagnetic"}, "notes_on_the_results": {"notes": ["It isn't an altermagnet, since a translation takes one spin's atoms to the other's, which makes the two spins' bands the same at every k-point. None of the orders that were searched is one.", "The remaining notes are on the crystal's structure and ground state.", "The crystal's relaxation moved far from the starting structure.", "The crystal has moments on Os, which has no U, and in our tests on such compounds the gap in r²SCAN+U+rVV10 was typically a third of HSE06's."]}}